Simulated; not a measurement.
{"formula": "CsBa2SnS4Cl", "space_group": "P2_1/c", "property": "the gap in a hybrid made for molecules, with unscreened exchange at long range", "method": {"name": "a long-range corrected hybrid, starting from the crystal as relaxed in r²SCAN+rVV10", "program": "dft", "settings": {"hybrid": "CAM-B3LYP"}, "run_in": "CAM-B3LYP", "as_run": ["The DFT code calculated the crystal as relaxed in r²SCAN+rVV10, with no atom moved, in CAM-B3LYP, which has 19% exact exchange at short range and 65% at long range, with parameters fitted to molecules."], "in_general": "CAM-B3LYP (Yanai et al., 2004) and LC-ωPBE (Vydrov and Scuseria, 2006) lack a crystal's screening. Spin–orbit coupling and zero-point motion are left out. Allowing for those, in our tests CAM-B3LYP's gaps were 1 to 3 eV too wide in semiconductors and main-group oxides, and LC-ωPBE's 4 to 5, reaching 5 and 7 with partly filled d shells. CAM-B3LYP was within about 1 eV in alkali halides and alkaline-earth fluorides. The DFT code gives the levels and the moments. Our own scripts find the band edges, taking levels between the k-mesh's points from a like hybrid of shorter range."}, "notes": ["The DFT code calculated the crystal as relaxed in r²SCAN+rVV10, with no atom moved, in CAM-B3LYP, which has 19% exact exchange at short range and 65% at long range, with parameters fitted to molecules."], "structure": {"cell": {"a": 9.986, "b": 8.824, "c": 12.534, "beta": 90.74}, "sites": [["Cs", "4e", 0.0214, 0.0844, 0.328], ["Ba", "4e", 0.2473, 0.6032, 0.4769], ["Ba", "4e", 0.4798, 0.0936, 0.3219], ["Sn", "4e", 0.2576, 0.1883, 0.5995], ["S", "4e", 0.06, 0.1746, 0.0582], ["S", "4e", 0.2809, 0.1279, 0.7852], ["S", "4e", 0.2828, 0.5387, 0.9991], ["S", "4e", 0.4466, 0.1585, 0.0619], ["Cl", "4e", 0.2832, 0.6713, 0.7262]], "relaxed_in": "r²SCAN+rVV10", "starting_structure": "a measured one from the Crystallography Open Database"}, "values": {"band_gap_by_CAM-B3LYP_in_eV": 6.56}, "notes_on_the_results": {"notes": ["Band gap (CAM-B3LYP): 6.56 eV, direct, at Γ. r²SCAN+rVV10's own gap is 3.14 eV, from Γ to a point near k = (0.01, 0.44, 0.07), and its least direct gap is 3.15 eV. Here k is in the reciprocal axes of the conventional cell."]}, "run_times": {"this_calculation": ["CAM-B3LYP single point (36 atoms, 4 k-points): 3.2 min on 32 vCPUs (AMD EPYC).", "The DFT code, double-range-separated hybrid single point with band energies (36 atoms, 4 k-points, bands at 7 k-points): 8.9 min on 32 vCPUs (AMD EPYC).", "Together these used 6.4 vCPU-hours."]}}